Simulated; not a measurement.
{"step": "W(CH3)4* → W(CH3)3* + CH3*", "face": "W(110)", "about": "Part of a network of reactions for the thermal atomic layer deposition of W on itself. The slab was cut from the crystal at rev-vdW-DF2's lattice (a = 3.172 Å), and is 6.7 Å thick, with its lowest 50% of atoms held. In rev-vdW-DF2's tests of this slab with Cl, CO and an adatom, a finer k-mesh than the energies' moved an energy of adsorption by up to 0.04 eV (2.1%), a wider cell (where the site was the same) by 0.010 eV (0.5%), and more held layers by 0.02 eV (0.8%), where the percentages are of those energies' mean size.", "method": "Plane-wave PAW DFT in our DFT code. rev-vdW-DF2 made the structures and vibrations, from starts that learned potentials proposed, and r²SCAN+rVV10, optB88-vdW and RPBE are single points on those structures. optB88-vdW is close kin to rev-vdW-DF2, so their agreement shows little, and RPBE has no dispersion, so it binds large fragments too weakly. A star marks what is adsorbed. Each fragment is alone in its cell on a clean face, where a film that grows is crowded and rough. Energies are electronic, with no zero-point energy unless they say so. The slab is W64, with its lowest 32 atoms held, in a cell of 1.14 nm² by 25 Å, with a dipole correction. Its k-mesh is 3×3 for structures and 3×3 for energies, which are extrapolated from a Gaussian smearing of 0.2 eV. Each energy had a search for lower electronic states. rev-vdW-DF2's also tested for a magnet, and the other methods have spin only where it found one. Wavenumbers are with the slab held still, so by the reduced mass the stretch of a bond to one of its atoms is too low, by up to about half where that atom is much the lighter. Reactants and products are each at their lowest found, and apart, from runs that aren't among those timed here. Atoms count as bonded within 1.22 times the sum of their covalent radii plus 0.1 Å, and hollows of different stacking aren't told apart.", "search": "The learned potential PET-MAD began 18 scans and 40 guesses with the bonds half made, and refined the lowest, which it also tried at 24 other places. Another learned potential climbed from 32 copies of the lowest tops. DFT tried 3 of the lowest paths, and a lower one may exist. Moves between sites and conformers are taken to be faster than the step. One calculator jumped between all these structures, which is the likely cause of any warning on its trajectory's energy.", "known_errors": ["Against 15 barriers of small molecules on Ru, Rh, Ir and NiAl, derived from measurements (three are those of functionals that match molecular beams, one of them RPBE), the mean absolute error was 0.41 eV (46% of the mean size) in rev-vdW-DF2, 0.50 (55%) in r²SCAN+rVV10, 0.35 (39%) in optB88-vdW and 0.16 (18%) in RPBE. On average rev-vdW-DF2 put the 7 from the gas 0.56 eV (77%) too low, the 5 splittings on the surface 0.29 eV (31%) too low and the 3 recombinations 0.28 eV (22%) too high. In rev-vdW-DF2, 29 differences between them of over 0.2 eV (0.87 on average) were 58% off, and 86% had the right sign. So rev-vdW-DF2 missed our pass mark (0.2 eV and 25%, with differences under 50% off and 85% right in sign). RPBE met it. Trends between faces are barely tested. No measured case had a halogen, a precursor or a large ligand, or was on Mo or a silicide.", "In all 26 whole reactions that were checked against tabulated enthalpies (of metal halides, carbonyls and RuO₄), all four methods put the way from the gaseous precursor to the film too far uphill, by a mean 1.6 to 1.9 eV a molecule (47% to 57% of the mean size). Their spread doesn't show this error, and how it's shared among the steps is unknown.", "A random 162 steps were searched again on PET-MAD alone, about three times as hard and from another seed. In rev-vdW-DF2 its top was over 0.1 eV lower (about 14% of a typical barrier) in 24, and that much higher in 11. Only 10 of the lower ones were converged saddles that lead to the products, and those were at most 0.5 eV lower.", "As a test of the program alone, VASP made r²SCAN+rVV10 single points on the same structures for 1099 steps of smaller fragments without spin. Its barriers differed from our DFT code's by a mean 0.004 eV (0.6% of their mean size), and by at most 0.03."], "outcome": "The top is a saddle that was converged on DFT's forces, with a negative curvature along its mode. DFT relaxations from its two sides gave the structures before and after it. Those could stop at 0.05 eV/Å, so either may be a shelf and no true minimum.", "top_above_the_reactants_eV": {"rev-vdW-DF2": 0.05, "r²SCAN+rVV10": 0.03, "optB88-vdW": 0.06, "RPBE": 0.04, "range": "0.03 eV, of values near zero (0.03 eV without RPBE)"}, "reaction_energy_eV": {"rev-vdW-DF2": -0.65, "r²SCAN+rVV10": -0.73, "optB88-vdW": -0.64, "RPBE": -0.88, "range": "0.24 eV, 33% of their mean size (0.09 eV without RPBE)", "signs": "agree"}, "rates": {"about": "By transition-state theory, at kT/h over the highest in free energy of the top and the two sides, with no tunnelling, diffusion or count of equivalent paths. Where two fragments meet, a constant is per site, and is to be multiplied by both coverages. The adsorbate's atoms vibrate harmonically on a rigid slab, with imaginary modes and those under 50 cm⁻¹ raised to that, which understates the entropy of what is loosely bound.", "°C": [200, 300, 400], "forward": {"rev-vdW-DF2_zero_point_change_to_the_top_eV": -0.04, "rev-vdW-DF2_prefactor_over_the_top_at_300_°C_per_s": "5.4e+12", "log10_rate_constant_per_s": {"rev-vdW-DF2": [12.5, 12.6, 12.7], "r²SCAN+rVV10": [12.7, 12.7, 12.8], "optB88-vdW": [12.5, 12.5, 12.6], "RPBE": [12.6, 12.7, 12.7], "range": [0.2, 0.2, 0.2], "range_without_RPBE": [0.2, 0.2, 0.2]}}, "backward": {"rev-vdW-DF2_zero_point_change_to_the_top_eV": -0.02, "rev-vdW-DF2_prefactor_over_the_top_at_300_°C_per_s": "2.2e+12", "log10_rate_constant_per_s": {"rev-vdW-DF2": [5.1, 6.4, 7.3], "r²SCAN+rVV10": [4.4, 5.8, 6.8], "optB88-vdW": [5.2, 6.4, 7.3], "RPBE": [2.7, 4.4, 5.6], "range": [2.5, 2.0, 1.7], "range_without_RPBE": [0.8, 0.6, 0.5]}}}, "in_rev-vdW-DF2": {"apart": {"W(CH3)4*": "W to 4 W; C to 2 W; H to 1 W (×3); C to 1 W (×2)", "W(CH3)3*": "W to 4 W; C to 1 W (×2); H to 1 W (×2)", "CH3*": "C to 3 W"}, "along_the_path": {"before": {"eV_against_the_top_on_the_structures_mesh": -0.05, "parting_W1–C2_Å": 2.62, "bonded": "W to 4 W; C to 2 W; H to 1 W (×3); C to 1 W (×2)"}, "top": {"eV_against_the_top_on_the_structures_mesh": 0.0, "parting_W1–C2_Å": 2.95, "bonded": "W to 4 W; C to 2 W; H to 1 W (×3); C to 1 W (×2)"}, "after": {"eV_against_the_top_on_the_structures_mesh": -0.44, "parting_W1–C2_Å": 3.73, "bonded": "W to 4 W; C to 3 W; C to 1 W (×2); H to 1 W (×2)"}}, "at_the_top": {"bonds_to_the_slab_Å": {"W1–W(s)": [2.55, 2.68, 2.87, 2.91], "C2–W(s)": [2.32, 2.42], "H5–W(s)": [2.11], "C6–W(s)": [2.42], "H8–W(s)": [2.03], "C10–W(s)": [2.43], "H12–W(s)": [2.04]}, "own_bonds_Å": {"C2–H5": 1.15, "W1–C6": 2.24, "C6–H8": 1.17, "W1–C10": 2.22, "C10–H12": 1.17, "W1–C14": 2.15}, "bader_charge_e": -1.05, "bader_charges_e": {"W1": 0.86, "C2": -0.49, "C6": -0.5, "C10": -0.52, "C14": -0.36}, "work_function_eV": {"clean": 5.02, "with_it": 4.12}, "d_band_centre_of_the_bonded_atoms_when_clean_eV": 0.0, "largest_move_of_a_slab_atom_Å": 0.2, "wavenumbers_cm-1": "150i 79 86 108 125 164 179 195 243 264 276 284 301 317 372 395 408 437 477 519 600 623 637 668 685 696 729 1158 1210 1225 1232 1304 1308 1309 1325 1371 1389 1419 1424 2247 2261 2467 2649 2702 2756 2898 2911 2975 2975 2978 3030", "structure_Å": "W1 0.00 0.00 2.03; C2 1.08 2.74 1.88; H3 2.08 3.14 2.21; H4 0.81 2.06 2.74; H5 0.33 3.58 2.10; C6 1.89 -1.05 2.59; H7 2.44 -0.30 3.19; H8 2.79 -1.48 1.99; H9 1.64 -1.92 3.24; C10 -1.73 1.28 2.57; H11 -1.37 2.11 3.20; H12 -2.53 1.84 1.94; H13 -2.39 0.64 3.18; C14 -0.95 -1.67 3.00; H15 -0.50 -2.67 2.98; H16 -0.67 -1.20 3.99; H17 -2.04 -1.75 2.96; W(s) 1.89 -1.21 0.18; W(s) 1.07 1.39 0.00; W(s) -0.86 -1.33 0.04; W(s) -1.74 1.28 0.14; W(s) 0.06 3.91 0.03"}}, "run_times": ["a search for a fragment's poses with the learned potential PET-MAD (81 atoms): 806 s on 16 vCPUs (Intel Xeon).", "a search for a step's saddles with the learned potential PET-MAD (81 atoms): 446 s on 16 vCPUs (Intel Xeon).", "rev-vdW-DF2 search for a saddle and its ends in our DFT code, with the learned potential PET-MAD choosing the steps, 2 runs (81 atoms): 1,876 to 2,753 s each on 16 vCPUs (Intel Xeon).", "rev-vdW-DF2 relaxation of a slab in our DFT code (64 atoms): 78 s on 16 vCPUs (Intel Xeon).", "rev-vdW-DF2 single point on a slab in our DFT code, with a search for lower electronic states, 3 runs (64 to 81 atoms): 122 to 482 s each on 16 vCPUs (AMD EPYC, Intel Xeon).", "r²SCAN+rVV10 single point on a slab in our DFT code, with a search for lower electronic states, 2 runs (64 to 81 atoms): 151 to 362 s each on 16 vCPUs (AMD EPYC, Intel Xeon).", "optB88-vdW single point on a slab in our DFT code, with a search for lower electronic states, 2 runs (64 to 81 atoms): 45 to 118 s each on 16 vCPUs (AMD EPYC, Intel Xeon).", "RPBE single point on a slab in our DFT code, with a search for lower electronic states, 2 runs (64 to 81 atoms): 29 to 56 s each on 16 vCPUs (AMD EPYC).", "searches for saddles and their ends with a learned potential, and not DFT (81 atoms): 22 s on one shared H100.", "rev-vdW-DF2 force constants of an adsorbate by finite differences in our DFT code, 3 runs (81 atoms): 1,463 to 3,336 s each on 16 vCPUs (AMD EPYC, Intel Xeon)."]}